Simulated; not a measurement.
{"formula": "HgMnS2", "space_group": "R-3m", "property": "altermagnetism and spin splitting", "method": {"name": "r²SCAN", "program": "dft", "known_error": "Its classing of a given order agreed with a second analysis for all 137 antiferromagnets in our tests, so it is as sure as the calculated order and structure."}, "notes": ["The values leave out spin–orbit coupling.", "The remaining notes are on the crystal's structure and ground state.", "r²SCAN can choose the wrong magnetic order, or give one to a crystal that really has none."], "caution": "The crystal's structure or ground state is in some doubt; see the notes after the results.", "values": {"is_altermagnet": false, "largest_spin_moment_within_a_sphere_μB": 3.1}, "structure": {"cell": {"a": 3.362, "c": 27.114}, "sites": [["Hg", "3a", 0, 0, 0], ["Mn", "3b", 0, 0, 0.5], ["S", "6c", 0, 0, 0.1181]], "relaxed_in": "r²SCAN", "starting_structure": "a calculated one from the Alexandria database"}, "ground_state": {"method": "r²SCAN", "program": "dft", "energy_above_hull_meV_per_atom": 102, "magnetic_order": "antiferromagnetic"}, "notes_on_the_results": {"notes": ["In the calculated order, spins are parallel out to 8.90 Å, and opposed in all of the Mn–Mn pairs at 9.24 Å and in all at 9.84 Å. The real crystal's pattern can be another.", "It isn't an altermagnet, since a translation takes one spin's atoms to the other's, which makes the two spins' bands the same at every k-point. None of the orders that were searched is one.", "The remaining notes are on the crystal's structure and ground state.", "Another structure of this formula, one from the Materials Project in space group R3m, lies 66 meV per atom below the crystal.", "Calculated moments can open a gap as narrow as this crystal's in one that is really a metal, as r²SCAN's do in TaSe₂, though a real gap may also be wider."]}}